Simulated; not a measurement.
{"formula": "C13H24N2O", "space_group": "P2/c", "property": "electric field gradients and quadrupole couplings", "method": {"name": "r²SCAN+rVV10", "program": "dft", "known_error": "In our tests on 74 crystals, 83 quadrupole couplings of various elements lay typically 10% from the measured ones, and within 25% four times in five, though small ones can be far off."}, "notes": ["The gradients are for atoms at rest. Vzz is the tensor's principal value of largest size. A coupling is the size of eQVzz/h, for the isotope's tabulated quadrupole moment Q (Stone, IAEA, INDC(NDS)-0833, 2021). A site's number counts its element's sites in the structure's order.", "Our tests had no ²H, and no ¹⁴N in a molecule. Where water or a CH₃, NH₃ or NH₄ group turns, a measured coupling is an average, and can be far smaller.", "The remaining notes are on the crystal's structure and ground state.", "In a crystal of molecules, the gap in r²SCAN+rVV10 was typically 35 to 45% narrower than by G₀W₀ in our tests."], "caution": "Some of these results are doubtful; see the notes after them.", "structure": {"cell": {"a": 11.382, "b": 4.591, "c": 11.575, "beta": 97}, "sites": [["C", "2e", 0, 0.184, 0.25], ["C", "4g", 0.1443, 0.2895, 0.0101], ["C", "4g", 0.1727, 0.2206, 0.1398], ["C", "4g", 0.2388, 0.1697, 0.9402], ["C", "4g", 0.2966, 0.3287, 0.1866], ["C", "4g", 0.3616, 0.2808, 0.987], ["C", "4g", 0.3909, 0.2102, 0.1161], ["H", "4g", 0.0574, 0.2018, 0.9772], ["H", "4g", 0.0741, 0.4366, 0.7062], ["H", "4g", 0.1383, 0.527, -0.0007], ["H", "4g", 0.1696, -0.0159, 0.1515], ["H", "4g", 0.2165, 0.2262, 0.8486], ["H", "4g", 0.238, 0.0691, 0.4447], ["H", "4g", 0.2968, 0.4322, 0.6829], ["H", "4g", 0.3158, 0.2687, 0.2784], ["H", "4g", 0.3649, 0.518, 0.9754], ["H", "4g", 0.3967, -0.0271, 0.1273], ["H", "4g", 0.4285, 0.1883, 0.9372], ["H", "4g", 0.4778, 0.2977, 0.1496], ["O", "2e", 0, 0.9124, 0.25], ["N", "4g", 0.0852, 0.3434, 0.2068]], "relaxed_in": "r²SCAN+rVV10", "starting_structure": "a measured one from the Crystallography Open Database"}, "values": {"sites": {"C1": {"Vzz_1e21_V_per_m2": 2.53, "asymmetry": 0.19}, "C2": {"Vzz_1e21_V_per_m2": -0.43, "asymmetry": 0.52}, "C3": {"Vzz_1e21_V_per_m2": 2.69, "asymmetry": 0.18}, "C4": {"Vzz_1e21_V_per_m2": -0.53, "asymmetry": 0.41}, "C5": {"Vzz_1e21_V_per_m2": -0.36, "asymmetry": 0.45}, "C6": {"Vzz_1e21_V_per_m2": -0.27, "asymmetry": 0.66}, "C7": {"Vzz_1e21_V_per_m2": -0.35, "asymmetry": 0.57}, "H1": {"Vzz_1e21_V_per_m2": 2.76, "asymmetry": 0.01, "isotope": "2H", "quadrupole_coupling_size_MHz": 0.191, "highest_NQR_line_MHz": 0.143}, "H2": {"Vzz_1e21_V_per_m2": 3.19, "asymmetry": 0.23, "isotope": "2H", "quadrupole_coupling_size_MHz": 0.22, "highest_NQR_line_MHz": 0.178}, "H3": {"Vzz_1e21_V_per_m2": 2.7, "asymmetry": 0.02, "isotope": "2H", "quadrupole_coupling_size_MHz": 0.187, "highest_NQR_line_MHz": 0.141}, "H4": {"Vzz_1e21_V_per_m2": 2.69, "asymmetry": 0.03, "isotope": "2H", "quadrupole_coupling_size_MHz": 0.186, "highest_NQR_line_MHz": 0.141}, "H5": {"Vzz_1e21_V_per_m2": 2.81, "asymmetry": 0.01, "isotope": "2H", "quadrupole_coupling_size_MHz": 0.194, "highest_NQR_line_MHz": 0.146}, "H6": {"Vzz_1e21_V_per_m2": 2.71, "asymmetry": 0.02, "isotope": "2H", "quadrupole_coupling_size_MHz": 0.188, "highest_NQR_line_MHz": 0.142}, "H7": {"Vzz_1e21_V_per_m2": 2.7, "asymmetry": 0.03, "isotope": "2H", "quadrupole_coupling_size_MHz": 0.187, "highest_NQR_line_MHz": 0.141}, "H8": {"Vzz_1e21_V_per_m2": 2.76, "asymmetry": 0.02, "isotope": "2H", "quadrupole_coupling_size_MHz": 0.191, "highest_NQR_line_MHz": 0.144}, "H9": {"Vzz_1e21_V_per_m2": 2.71, "asymmetry": 0.01, "isotope": "2H", "quadrupole_coupling_size_MHz": 0.187, "highest_NQR_line_MHz": 0.141}, "H10": {"Vzz_1e21_V_per_m2": 2.71, "asymmetry": 0.02, "isotope": "2H", "quadrupole_coupling_size_MHz": 0.187, "highest_NQR_line_MHz": 0.141}, "H11": {"Vzz_1e21_V_per_m2": 2.76, "asymmetry": 0.01, "isotope": "2H", "quadrupole_coupling_size_MHz": 0.191, "highest_NQR_line_MHz": 0.144}, "H12": {"Vzz_1e21_V_per_m2": 2.77, "asymmetry": 0.02, "isotope": "2H", "quadrupole_coupling_size_MHz": 0.191, "highest_NQR_line_MHz": 0.144}, "O": {"Vzz_1e21_V_per_m2": 11.8, "asymmetry": 0.99, "isotope": "17O", "quadrupole_coupling_size_MHz": 7.29, "highest_NQR_line_MHz": 1.93}, "N": {"Vzz_1e21_V_per_m2": -9.36, "asymmetry": 0.24, "Vzz_axis": "at 85° to the line to its nearest atom, an H", "isotope": "14N", "quadrupole_coupling_size_MHz": 4.63, "highest_NQR_line_MHz": 3.75}}}, "ground_state": {"method": "r²SCAN+rVV10", "program": "dft", "energy_above_hull_meV_per_atom": 58, "magnetic_order": "none"}, "notes_on_the_results": {"notes": ["By Löwdin's projections, N's p orbital along the axis of Vzz holds 1.67 electrons, and the two across it 1.23 each on average. These counts move charge from anions to cations, so they compare only between sites with like neighbours, and to about 0.03 electron. In our tests such counts followed large changes of a gradient, but not always those of about 10%.", "Where the asymmetry is near 1, Vzz's sign and axis say little.", "The remaining notes are on the crystal's structure and ground state.", "Its volume ends 7% smaller than in the measured structure from which it began. The calculation leaves out thermal and zero-point expansion."]}, "run_times": {"this_property": ["r²SCAN+rVV10 single point with electric field gradients (80 atoms, 72 k-points): 20 s on 16 vCPUs (AMD EPYC).", "r²SCAN+rVV10 single point (80 atoms, 72 k-points): 32 s on 16 vCPUs (AMD EPYC).", "Together these used 14 vCPU-minutes."]}}